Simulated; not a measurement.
{"formula": "CdC2H3PO3·H2O", "space_group": "Pmn2_1", "property": "Seebeck coefficient against doping and temperature", "of": {"carriers": "holes"}, "method": {"name": "Boltzmann equation at a constant relaxation time, on HSE06's bands with spin–orbit coupling", "program": "The DFT code and BoltzTraP2 26.3.1", "known_error": "In our only tests with gaps over 1 eV in r²SCAN, on three oxides and TiCoSb, whose gaps reach 2.2 eV, it fell short of all 14 measured coefficients, typically by a third. Our tests had bands that were fitted to HSE06's levels at fewer k-points. Our checks add no k-points between the lines that a note describes, so a value can occasionally be off by several times what they show, above all where many bands cross near an edge, as in a supercell."}, "notes": ["Each mass is that of one parabolic band with as many holes and the same conductivity or Seebeck coefficient.", "While one sign of carrier conducts, the coefficient depends on how the relaxation time changes with energy, and not on its length. The second set of values has scattering in proportion to the density of states, which in doped crystals missed measurements by more, nearly always falling short, and sometimes had the wrong sign.", "The highest power factor is sought among the dopings of 10¹⁷ to 10²¹ per cm³ that give the coefficient the carriers' own sign, and leave the Fermi level within 0.5 eV of the gap.", "Doping only moves the Fermi level in the static crystal's bands, which is crude at 10²¹ per cm³. Phonon drag and polarons are left out, and whether the crystal can be so doped or so heated isn't calculated.", "The remaining notes are on the crystal's structure and ground state.", "The gap in r²SCAN+rVV10 is typically 20 to 30% too narrow, by our tests."], "caution": "Some of these results are doubtful; see the notes after them.", "values": {"net_doping_per_cm3": [1e+18, 1e+19, 1e+20, 1e+21], "seebeck_coefficient_microvolt_per_K": {"300 K": [633, 434, 239, 64], "600 K": [699, 500, 303, 113], "900 K": [738, 540, 342, 149]}, "seebeck_coefficient_with_scattering_by_density_of_states_microvolt_per_K": {"300 K": [608, 410, 219, 52], "600 K": [678, 480, 283, 92], "900 K": [712, 514, 316, 119]}, "seebeck_coefficient_by_axis_microvolt_per_K": {"a": {"300 K": [636, 438, 242, 66], "600 K": [703, 505, 307, 119], "900 K": [745, 547, 349, 158]}, "b": {"300 K": [547, 348, 149, -32], "600 K": [607, 408, 210, 40], "900 K": [675, 477, 282, 146]}, "c": {"300 K": [634, 436, 240, 63], "600 K": [697, 499, 301, 109], "900 K": [732, 533, 335, 139]}}, "conductivity_over_relaxation_time_1e18_per_ohm_m_s": {"300 K": [0.0095, 0.095, 0.94, 8.2], "600 K": [0.0086, 0.086, 0.85, 7.6], "900 K": [0.0077, 0.077, 0.76, 6.9]}, "conductivity_over_relaxation_time_by_axis_1e18_per_ohm_m_s": {"a": {"300 K": [0.013, 0.13, 1.3, 12], "600 K": [0.012, 0.12, 1.2, 11], "900 K": [0.011, 0.11, 1.1, 11]}, "b": {"300 K": [0.00078, 0.0077, 0.062, 0.12], "600 K": [0.00034, 0.0033, 0.03, 0.11], "900 K": [0.00021, 0.0021, 0.019, 0.11]}, "c": {"300 K": [0.014, 0.14, 1.4, 13], "600 K": [0.013, 0.13, 1.3, 11], "900 K": [0.011, 0.11, 1.1, 10]}}, "fermi_level_below_the_valence_band_top_eV": {"300 K": [-0.13, -0.07, -0.01, 0.11], "600 K": [-0.31, -0.19, -0.07, 0.1], "900 K": [-0.51, -0.33, -0.14, 0.07]}, "conductivity_mass_in_electron_masses": {"300 K": [3.0, 3.0, 3.0, 3.4], "600 K": [3.3, 3.3, 3.3, 3.7], "900 K": [3.7, 3.7, 3.7, 4.1]}, "seebeck_mass_in_electron_masses": {"300 K": [2.9, 2.9, 2.9, 2.2], "600 K": [2.5, 2.5, 2.4, 2.1], "900 K": [2.2, 2.2, 2.2, 2.0]}, "highest_power_factor_over_relaxation_time_1e10_W_per_m_K2_s": {"300 K": 6.1, "600 K": 11, "900 K": 16}, "doping_at_that_power_factor_per_cm3": {"300 K": 2e+20, "600 K": 5e+20, "900 K": 7e+20}, "seebeck_coefficient_at_that_power_factor_microvolt_per_K": {"300 K": 166, "600 K": 174, "900 K": 177}, "gap_of_these_bands_eV": 5.46}, "structure": {"cell": {"a": 5.8, "b": 8.842, "c": 5.05}, "sites": [["Cd", "2a", 0, 0.039, 0], ["H", "2a", 0, 0.407, 0.2966], ["H", "2a", 0, 0.5965, 0.1406], ["H", "2a", 0, 0.5283, 0.7352], ["H", "4b", 0.1333, 0.2013, 0.5482], ["C", "2a", 0, 0.5289, 0.3195], ["C", "2a", 0, 0.5958, 0.5556], ["P", "2a", 0, 0.7972, 0.5768], ["O", "2a", 0, 0.2094, 0.6662], ["O", "2a", 0, 0.8567, 0.2966], ["O", "4b", 0.2129, 0.8517, 0.7371]], "relaxed_in": "r²SCAN+rVV10", "starting_structure": "a measured one from the Crystallography Open Database"}, "ground_state": {"method": "r²SCAN+rVV10", "program": "dft", "energy_above_hull_meV_per_atom": 140, "magnetic_order": "none"}, "notes_on_the_results": {"notes": ["HSE06's levels were calculated at every k-point. A rough fit to them, from r²SCAN's bands, served only to choose the first of those k-points.", "The bands have a gap of 5.46 eV, against a gap of 4.57 eV in r²SCAN with spin–orbit coupling.", "Within 0.3 eV of their top, the valence bands have maxima at the zone-boundary point k = (0, 0.5, 0) (one valley). Here k is in the reciprocal axes of the conventional cell. Valleys with a barrier of under 15 meV between them count as one. Where two bands cross, the interpolation can make the crossing look like a valley.", "The sums count the calculated bands' states within 1.2 eV of the band edges, with BoltzTraP2's limit on the Fermi function's argument (fd._FD_XMAX) set to 60. For the second set, our script finds the mean squared velocity at each energy in bins of 0.005 meV, on up to eight randomly shifted k-meshes.", "BoltzTraP2 interpolated the bands from 262 k-points that symmetry leaves distinct, and misses further points near the edges by about 2 meV. The crystal's lattice planes lie up to 8.8 Å apart, so each k-point near a band edge was put on a line of 12 across the zone, at right angles to those planes. As a check, the sums were repeated with lines of half as many, and with a Fourier series that is smoother from one line to the next, each time with other random shifts. That changes the given tables of Seebeck coefficients and conductivities by 1% or less, with a coefficient's size taken as at least 86 μV/K and at most 500.", "The values without an axis are for grains of all orientations side by side. It can conduct under 5% as well along b as it does at best, so the coefficient there is of little use.", "The remaining notes are on the crystal's structure and ground state.", "The crystal's relaxation moved far from the starting structure.", "Its volume ends 10% smaller and its cell's b ends 10% shorter than in the measured structure from which it began. The calculation leaves out thermal and zero-point expansion."]}, "run_times": {"this_property": ["r²SCAN single point (26 atoms, 36 k-points): 15 s on 4 vCPUs (AMD EPYC).", "r²SCAN single point (26 atoms, 150 k-points): 11 s on 16 vCPUs (AMD EPYC).", "r²SCAN single point with band energies (26 atoms, 36 k-points, bands at 49 k-points): 10 s on 16 vCPUs (AMD EPYC).", "r²SCAN single point with band energies (26 atoms, 36 k-points, bands at 8 k-points): 15 s on 4 vCPUs (AMD EPYC).", "r²SCAN+SOC single point with band energies, 7 runs (26 atoms, 36 k-points): from 15 s (bands at 8 k-points) to 47 s (bands at 70 k-points) on 16 vCPUs (AMD EPYC), summing to 3.0 min.", "Gaussian-process model of a hybrid's correction to the bands, 5 runs: 1 to 3 s each on 4 vCPUs (Intel Xeon), summing to 10 s.", "HSE06+SOC single point with band energies, 4 runs (26 atoms, 18 k-points, light settings): from 2.4 min (bands at 12 k-points) to 3.5 min (bands at 18 k-points) on 16 vCPUs (AMD EPYC), summing to 11 min.", "HSE06+SOC single point with band energies, 4 runs (26 atoms, 18 k-points, light settings): from 24 min (bands at 73 k-points) to 43 min (bands at 77 k-points) on 16 vCPUs (Intel Xeon), summing to 2.0 h.", "BoltzTraP2, band interpolation and Boltzmann transport, 3 runs (26 atoms, 18 bands): from 29 s (262 irreducible k-points) to 35 s (165 irreducible k-points) on 4 vCPUs (AMD EPYC), summing to 98 s.", "BoltzTraP2, band interpolation and search for valleys (26 atoms, 18 bands, 111 irreducible k-points): 4 s on 4 vCPUs (AMD EPYC).", "Together these used 36 vCPU-hours."]}}